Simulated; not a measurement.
{"formula": "Sr3Sc4O9", "space_group": "R3", "property": "surface energy and band edges", "of": {"face": "(1 0 -1 4)", "terminations": ["Sc, with 2 O at 0.31 Å, SrO at 0.76 Å, Sc at 0.93 Å, O at 1.17 Å, O at 1.63 Å, Sc at 1.89 Å, SrO at 2.02 Å, 2 O at 2.48 Å, Sc at 2.81 Å and O at 3.30 Å beneath it as cut", "Sr, with O at 0.11 Å beneath it as cut"]}, "method": {"name": "r²SCAN on a slab", "program": "dft"}, "notes": ["Those differ slightly, which adds to the error of any difference between the runs, and can by itself fail a check.", "The slab's two sides differ, so its energy and stress are their means, and any pair of numbers is in the order of the terminations.", "The slab is bare and stoichiometric. A learned potential (PET-OMat) chose its cut and starting positions, from which r²SCAN relaxed it, with its middle held.", "The remaining notes are on the crystal's structure and ground state.", "The gap in r²SCAN is typically 20 to 30% too narrow, by our tests."], "caution": "Some of these results are doubtful; see the notes after them.", "values": {"mean_surface_energy_J_per_m2": null, "ionisation_energy_eV": null, "electron_affinity_eV": null}, "structure": {"cell": {"a": 5.671, "c": 23.6}, "sites": [["Sr", "3a", 0, 0, 0], ["Sr", "3a", 0, 0, 0.1686], ["Sr", "3a", 0, 0, 0.5774], ["Sc", "3a", 0, 0, 0.3029], ["Sc", "3a", 0, 0, 0.4276], ["Sc", "3a", 0, 0, 0.7415], ["Sc", "3a", 0, 0, 0.8669], ["O", "9b", 0.0127, 0.5733, 0.0294], ["O", "9b", 0.1068, 0.3347, 0.9182], ["O", "9b", 0.1151, 0.7735, 0.4763]], "relaxed_in": "r²SCAN", "starting_structure": "a calculated one from the Alexandria database", "slab": {"atoms": 80, "thickness_A": 18.9, "surface_cell": {"a": 5.67, "b": 10.24, "gamma": 90.0}}}, "ground_state": {"method": "r²SCAN", "program": "dft", "energy_above_hull_meV_per_atom": 39, "magnetic_order": "none"}, "notes_on_the_results": {"notes": ["More than 3.5 Å below the face, neighbouring atoms move 0.5 Å against each other as the slab relaxes, so it may no longer be a piece of this crystal. So its figures are unreliable, and none is given as a value.", "The cut breaks 12.1 Sc–O (2.06 to 2.29 Å) and 12.1 Sr–O (2.50 to 2.93 Å) bonds per nm², besides 5.2 Sr–O (3.18 to 3.29 Å) contacts, for the two new faces together."], "on_the_method": {"known_error": "None applies, since it gives no value."}}, "run_times": {"this_property": ["The learned potential PET-OMat, first guess at the structure, which DFT may not use (16 atoms): 7 s on 4 vCPUs (Intel Xeon).", "The learned potential PET-OMat, screening and relaxations of candidate slabs, 6 runs (at most 128 atoms): from 2.1 min (1 face) to 7.5 min (14 faces) on 16 vCPUs, summing to 22 min.", "r²SCAN single point, 22 runs: from 14 s (32 atoms, 32 k-points) to 12 min (144 atoms, 30 k-points, cell with vacuum) on 16 vCPUs (AMD EPYC), summing to 53 min.", "r²SCAN single point, 6 runs (16 atoms): from 12 s (4×4×4 k-mesh) to 25 s (64 k-points) on 4 vCPUs, summing to 2.1 min.", "r²SCAN single point (192 atoms, 25 k-points, cell with vacuum): 9.1 min on 32 vCPUs (AMD EPYC).", "r²SCAN single point, 2 runs (48 atoms, cell with vacuum): 28 s (16 k-points) and 97 s (100 k-points) on 16 vCPUs (AMD EPYC).", "r²SCAN relaxation in a fixed cell, 4 runs (6 k-points, cell with vacuum): from 49 s (48 atoms, 7 steps) to 78 s (80 atoms, 8 steps) on 16 vCPUs (AMD EPYC), summing to 4.2 min.", "r²SCAN single point with band energies, 2 runs (80 atoms, 8 k-points, bands at 22 k-points, cell with vacuum): 2.0 to 2.5 min each on 16 vCPUs (AMD EPYC).", "r²SCAN single point with band energies, 2 runs (16 atoms, bands at 1 k-point): 7 s (25 k-points) and 9 s (32 k-points) on 4 vCPUs (AMD EPYC).", "HSE06 single point with band energies (16 atoms, 25 k-points, bands at 4 k-points): 15 s on 16 vCPUs (AMD EPYC).", "HSE06 single point (48 atoms, 6 k-points, cell with vacuum): 13 min on 16 vCPUs (AMD EPYC).", "Together these used 31 vCPU-hours.", "These runs were for 10 cuts of its faces together."]}}